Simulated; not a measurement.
{"formula": "C5H6ClNO5", "space_group": "P-1", "property": "orbital make-up of the electronic states", "method": {"name": "r²SCAN+rVV10, with Löwdin's projections of the states", "program": "our DFT code", "known_error": "In our tests on 61 crystals, our DFT code and VASP agreed within 0.05 eV on a centre and 1 point on a share nine times in ten, but another choice of orbitals often changes a share by 10 to 60% of itself, and typically moves a centre by 0.1 eV, or by 0.3 for an early metal's d and 0.7 for a metal's p."}, "notes": ["Our DFT code projects the states on free atoms' orbitals, made orthogonal by Löwdin's method, and our own script averages over energy, so counts and shares are approximate.", "A shell's centre is the mean energy of the middle 80% of its filled states, over all its element's atoms, and its marks are the means around their 10% and 90% points. Its count includes its share of the bonds, so a formally empty shell has one too.", "Energies are from the valence-band top, and states are counted down to −12 eV. A shell may have gaps between its marks, so its centre is a mean and needn't be a level. Weight in a distant band can pull a mark far out, and the centre too.", "The shares of the highest filled and the lowest empty state are means over any states that are degenerate with them. Those within 0.3 eV can differ, since a flatter band nearby can outweigh that state.", "The rest of the states lies in shells that aren't named, such as most elements' outer s, or in no orbital, as between the atoms.", "The remaining notes are on the crystal's structure and ground state.", "In a crystal of molecules, the gap in r²SCAN+rVV10 was typically 35 to 45% narrower than by G₀W₀ in our tests."], "caution": "Some of these results are doubtful; see the notes after them.", "values": {"filled_shells": {"C 2p": {"electrons_per_atom": 2.8, "centre_eV": -5.2, "lower_mark_eV": -10.2, "upper_mark_eV": -1.1}, "H 1s": {"electrons_per_atom": 0.6, "centre_eV": -6.67, "lower_mark_eV": -10.9, "upper_mark_eV": -3.6}, "O 2p": {"electrons_per_atom": 4.7, "centre_eV": -3.67, "lower_mark_eV": -8.4, "upper_mark_eV": -1.1}, "N 2p": {"electrons_per_atom": 3.4, "centre_eV": -6.94, "lower_mark_eV": -11.2, "upper_mark_eV": -2.9}, "Cl 3p": {"electrons_per_atom": 1.4, "centre_eV": -7.98, "lower_mark_eV": -8.4, "upper_mark_eV": -6.1}}, "shares_within_0.3_eV_of_the_valence_band_top_percent": {"C 2p": 65, "O 2p": 33, "N 2p": 1, "the rest": 1}, "shares_within_0.3_eV_of_the_conduction_band_bottom_percent": {"C 2p": 71, "N 2p": 23, "O 2p": 1, "the rest": 4}, "shares_of_the_highest_filled_state_percent": {"C 2p": 68, "O 2p": 30, "N 2p": 1, "the rest": 1}, "shares_of_the_lowest_empty_state_percent": {"C 2p": 71, "N 2p": 23, "O 2p": 1, "the rest": 4}}, "structure": {"cell": {"a": 5.048, "b": 8.094, "c": 8.948, "alpha": 99.46, "beta": 93.11, "gamma": 104.77}, "sites": [["C", "2i", 0.0347, 0.2642, 0.0732], ["C", "2i", 0.0334, 0.7472, 0.6257], ["C", "2i", 0.1279, 0.6408, 0.852], ["C", "2i", 0.1594, 0.1651, 0.1499], ["C", "2i", 0.1605, 0.6442, 0.6984], ["H", "2i", 0.0631, 0.2645, 0.9543], ["H", "2i", 0.0548, 0.7603, 0.5085], ["H", "2i", 0.2013, 0.0842, 0.3513], ["H", "2i", 0.2306, 0.5648, 0.9121], ["H", "2i", 0.287, 0.0866, 0.0999], ["H", "2i", 0.3863, 0.4851, 0.6743], ["O", "2i", 0.2097, 0.8146, 0.2939], ["O", "2i", 0.3102, 0.5572, 0.6146], ["O", "2i", 0.3329, 0.1286, 0.5932], ["O", "2i", 0.4165, 0.0835, 0.8446], ["O", "2i", 0.4885, 0.6307, 0.2055], ["N", "2i", 0.1189, 0.1633, 0.2966], ["Cl", "2i", 0.4887, 0.8099, 0.2663]], "relaxed_in": "r²SCAN+rVV10", "starting_structure": "a measured one from the Crystallography Open Database"}, "ground_state": {"method": "r²SCAN+rVV10", "program": "our DFT code", "energy_above_hull_meV_per_atom": 628, "magnetic_order": "none"}, "notes_on_the_results": {"notes": ["What a shell has below the lowest energy that is counted, as in the 2s bands of N, O and F, is left out, so its count can be short. That limit may run through a band here, so the marks and centres of C 2p, H 1s and N 2p may depend on it.", "The remaining notes are on the crystal's structure and ground state.", "Its volume ends 9% smaller than in the measured structure from which it began. The calculation leaves out thermal and zero-point expansion."]}, "run_times": {"this_property": ["Our DFT code, r²SCAN+rVV10 single point with density of states (36 atoms, 60 k-points, 672-point k-mesh for the density of states): 73 s on 16 vCPUs (AMD EPYC)."]}}